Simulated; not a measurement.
{"formula": "AuInS2", "space_group": "P2_1", "property": "effective masses", "method": {"name": "r²SCAN+rVV10 without spin–orbit coupling or phonons, as the bare bands' conductivity masses, averaged over each edge's carriers at 300 K", "program": "The DFT code and BoltzTraP2 26.3.1", "known_error": "In our tests against HSE06 with spin–orbit coupling, r²SCAN's mean masses were 8% off for the electrons of 12 semiconductors and 13% off for the holes of nine, which were mostly too light."}, "notes": ["A carrier's mass is the harmonic mean over directions.", "The distance to the next band is the least at one k-point, among the states within 0.1 eV of the edge.", "Spin–orbit coupling on its heavy atoms can change the masses markedly.", "Coordinates of k are in the reciprocal axes of the conventional cell.", "The remaining notes are on the crystal's structure and ground state.", "With spin–orbit coupling a gap in r²SCAN+rVV10 is usually too narrow, so it needn't be nearer the real one than the gap without."], "caution": "The crystal's structure or ground state is in some doubt; see the notes after the results.", "structure": {"cell": {"a": 3.728, "b": 6.038, "c": 8.717, "beta": 100.22}, "sites": [["Au", "2a", -0.0018, 0, 0.0013], ["In", "2a", 0.2875, 0.1791, 0.5938], ["S", "2a", 0.1196, 0.7476, 0.2009], ["S", "2a", 0.2978, 0.76, 0.6027]], "relaxed_in": "r²SCAN+rVV10", "starting_structure": "a calculated one from the Alexandria database"}, "values": {"electron_mass_mₑ": 0.52, "electron_masses_by_direction_mₑ": {"at 2° from a": 0.28, "along b": 0.47, "at 2° from the normal to the ab plane": 10}, "electron_density_of_states_mass_mₑ": 0.91, "effective_density_of_conduction_states_at_300_K_per_cm3": 2.2e+19, "conduction_bottom_at": "zone-boundary point k = (0.5, 0, 0)", "distance_to_the_next_conduction_band_eV": 1.17, "hole_mass_mₑ": 0.72, "hole_masses_by_direction_mₑ": {"along b": 0.28, "along a": 2.0, "normal to the ab plane": 11}, "hole_density_of_states_mass_mₑ": 2.0, "effective_density_of_valence_states_at_300_K_per_cm3": 7.2e+19, "valence_top_at": "near k = (0.46, 0, −0.21)", "distance_to_the_next_valence_band_eV": 1.04}, "ground_state": {"method": "r²SCAN+rVV10", "program": "dft", "energy_above_hull_meV_per_atom": 59, "magnetic_order": "none"}, "notes_on_the_results": {"notes": ["The valence band comes within 0.02 eV of its top at the zone-boundary point k = (0.5, 0, 0) too.", "The remaining notes are on the crystal's structure and ground state.", "The crystal lies 59 meV per atom above another structure of this formula, one from OQMD in space group R-3m.", "At its size, the gap in r²SCAN+rVV10 is typically 20 to 40% too narrow, by our tests, and can be under half the real one."]}, "run_times": {"this_property": ["r²SCAN+rVV10 single point with band energies, 5 runs (8 atoms, 48 k-points): from 8 s (bands at 92 k-points) to 29 s (bands at 320 k-points) on 16 vCPUs, summing to 98 s.", "r²SCAN+rVV10 single point with band energies (8 atoms, 48 k-points, bands at 1 k-point): 4 s on 4 vCPUs (AMD EPYC).", "BoltzTraP2, band interpolation and Boltzmann transport (8 atoms, 4 bands, 589 irreducible k-points): 7 s on 4 vCPUs (AMD EPYC).", "Together these used 27 vCPU-minutes."]}}